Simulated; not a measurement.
{"step": "Ir(MeCp)(cod)* + O* → Ir(cyclo[C(CH2)CHCHCHCH])(cod)* + OH*", "abbreviations": {"MeCp": "methylcyclopentadienyl, C6H7", "cod": "1,5-cyclooctadiene, C8H12"}, "face": "Ir(100)", "about": "Part of a network of reactions for the thermal atomic layer deposition of Ir on itself. The slab was cut from the crystal at rev-vdW-DF2's lattice (a = 3.859 Å), and is 7.7 Å thick, with its lowest 60% of atoms held. In rev-vdW-DF2 its surface energy is 22% above that of the lowest face that was tried, (111). In rev-vdW-DF2's tests of this slab with Cl, CO and an adatom, a finer k-mesh than the energies' moved an energy of adsorption by up to 0.009 eV (0.5%), a wider cell (where the site was the same) by 0.02 eV (0.9%), and more held layers by 0.06 eV (3.3%), where the percentages are of those energies' mean size. This face is as it was cut. A real clean Ir(100) takes on a denser, nearly hexagonal top layer, which many adsorbates undo, and which wasn't calculated.", "method": "Plane-wave PAW DFT in our DFT code. rev-vdW-DF2 made the structures and vibrations, from starts that learned potentials proposed, and r²SCAN+rVV10, optB88-vdW and RPBE are single points on those structures. optB88-vdW is close kin to rev-vdW-DF2, so their agreement shows little, and RPBE has no dispersion, so it binds large fragments too weakly. A star marks what is adsorbed. Each fragment is alone in its cell on a clean face, where a film that grows is crowded and rough. Energies are electronic, with no zero-point energy unless they say so. The slab is Ir125, with its lowest 75 atoms held, in a cell of 1.86 nm² by 30 Å, with a dipole correction. Its k-mesh is 2×2 shifted for structures and 3×3 shifted for energies, which are extrapolated from a Gaussian smearing of 0.2 eV. Each energy had a search for lower electronic states. rev-vdW-DF2's also tested for a magnet, and the other methods have spin only where it found one. Wavenumbers are with the slab held still, so by the reduced mass the stretch of a bond to one of its atoms is too low, by up to about half where that atom is much the lighter. Reactants and products are each at their lowest found, and apart, from runs that aren't among those timed here. For a metal complex that any cycle doses, a whole silane, H2, O2, O3 and N2O, that is only among the forms in which it lands from the gas. Atoms count as bonded within 1.22 times the sum of their covalent radii plus 0.1 Å, and hollows of different stacking aren't told apart.", "search": "The learned potential PET-MAD began 18 scans and 40 guesses with the bonds half made, and refined the lowest, which it also tried at 24 other places. Another learned potential climbed from 32 copies of the lowest tops. DFT tried 2 of the lowest paths, and a lower one may exist. Moves between sites and conformers are taken to be faster than the step. One calculator jumped between all these structures, which is the likely cause of any warning on its trajectory's energy.", "known_errors": ["Against 15 barriers of small molecules on Ru, Rh, Ir and NiAl, derived from measurements (three are those of functionals that match molecular beams, one of them RPBE), the mean absolute error was 0.41 eV (46% of the mean size) in rev-vdW-DF2, 0.50 (55%) in r²SCAN+rVV10, 0.35 (39%) in optB88-vdW and 0.16 (18%) in RPBE. On average rev-vdW-DF2 put the 7 from the gas 0.56 eV (77%) too low, the 5 splittings on the surface 0.29 eV (31%) too low and the 3 recombinations 0.28 eV (22%) too high. In rev-vdW-DF2, 29 differences between them of over 0.2 eV (0.87 on average) were 58% off, and 86% had the right sign. So rev-vdW-DF2 missed our pass mark (0.2 eV and 25%, with differences under 50% off and 85% right in sign). RPBE met it. Trends between faces are barely tested. No measured case had a halogen, a precursor or a large ligand, or was on Mo or a silicide.", "In all 26 whole reactions that were checked against tabulated enthalpies (of metal halides, carbonyls and RuO₄), all four methods put the way from the gaseous precursor to the film too far uphill, by a mean 1.6 to 1.9 eV a molecule (47% to 57% of the mean size). Their spread doesn't show this error, and how it's shared among the steps is unknown.", "A random 162 steps were searched again on PET-MAD alone, about three times as hard and from another seed. In rev-vdW-DF2 its top was over 0.1 eV lower (about 14% of a typical barrier) in 24, and that much higher in 11. Only 10 of the lower ones were converged saddles that lead to the products, and those were at most 0.5 eV lower.", "As a test of the program alone, VASP made r²SCAN+rVV10 single points on the same structures for 1099 steps of smaller fragments without spin. Its barriers differed from our DFT code's by a mean 0.004 eV (0.6% of their mean size), and by at most 0.03."], "outcome": "The top is a saddle that was converged on DFT's forces, with a negative curvature along its mode. DFT relaxations from its two sides gave the structures before and after it. Those could stop at 0.05 eV/Å, so either may be a shelf and no true minimum.", "top_above_the_reactants_eV": {"rev-vdW-DF2": 0.38, "r²SCAN+rVV10": 0.38, "optB88-vdW": 0.41, "RPBE": 0.45, "range": "0.07 eV, 17% of their mean size (0.03 eV without RPBE)"}, "reaction_energy_eV": {"rev-vdW-DF2": -3.57, "r²SCAN+rVV10": -4.03, "optB88-vdW": -3.32, "RPBE": -2.01, "range": "2.02 eV, 62% of their mean size (0.71 eV without RPBE)", "signs": "agree"}, "rates": {"about": "By transition-state theory, at kT/h over the highest in free energy of the top and the two sides, with no tunnelling, diffusion or count of equivalent paths. Where two fragments meet, a constant is per site, and is to be multiplied by both coverages. The adsorbate's atoms vibrate harmonically on a rigid slab, with imaginary modes and those under 50 cm⁻¹ raised to that, which understates the entropy of what is loosely bound.", "°C": [200, 300, 400], "forward": {"rev-vdW-DF2_zero_point_change_to_the_top_eV": -0.08, "rev-vdW-DF2_prefactor_over_the_top_at_300_°C_per_s": "1.2e+12", "log10_rate_constant_per_s": {"rev-vdW-DF2": [8.8, 9.4, 9.8], "r²SCAN+rVV10": [8.8, 9.4, 9.8], "optB88-vdW": [8.5, 9.1, 9.6], "RPBE": [8.2, 8.8, 9.3], "range": [0.6, 0.6, 0.5], "range_without_RPBE": [0.3, 0.3, 0.2]}}, "backward": {"rev-vdW-DF2_zero_point_change_to_the_top_eV": -0.01, "rev-vdW-DF2_prefactor_over_the_top_at_300_°C_per_s": "9.4e+13", "log10_rate_constant_per_s": {"rev-vdW-DF2": [-28.1, -20.7, -15.5], "r²SCAN+rVV10": [-33.0, -24.8, -19.0], "optB88-vdW": [-25.7, -18.8, -13.9], "RPBE": [-12.2, -7.6, -4.3], "range": [20.8, 17.2, 14.7], "range_without_RPBE": [7.3, 6.0, 5.1]}}}, "in_rev-vdW-DF2": {"apart": {"Ir(MeCp)(cod)*": "C to 1 Ir (×3)", "O*": "O to 2 Ir", "Ir(cyclo[C(CH2)CHCHCHCH])(cod)*": "Ir to 4 Ir; C to 1 Ir (×6); H to 1 Ir", "OH*": "O to 2 Ir"}, "along_the_path": {"before": {"eV_against_the_top_on_the_structures_mesh": -0.21, "parting_C2–H4_Å": 1.1, "forming_H4–O35_Å": 2.04, "bonded": "C to 1 Ir (×3); O to 2 Ir"}, "top": {"eV_against_the_top_on_the_structures_mesh": 0.0, "parting_C2–H4_Å": 1.21, "forming_H4–O35_Å": 1.41, "bonded": "C to 1 Ir (×3); O to 2 Ir"}, "after": {"eV_against_the_top_on_the_structures_mesh": -0.66, "parting_C2–H4_Å": 1.86, "forming_H4–O35_Å": 0.99, "bonded": "C to 1 Ir (×4); O to 2 Ir"}}, "at_the_top": {"bonds_to_the_slab_Å": {"C9–Ir(s)": [2.15], "C11–Ir(s)": [2.11], "C13–Ir(s)": [2.21], "O35–Ir(s)": [1.97, 1.98]}, "own_bonds_Å": {"Ir1–C2": 2.33, "C2–H4": 1.21, "Ir1–C6": 2.21, "C2–C6": 1.48, "Ir1–C7": 2.24, "C6–C7": 1.44, "C7–C9": 1.48, "C9–C11": 1.51, "C6–C13": 1.48, "C11–C13": 1.51, "Ir1–C15": 2.12, "Ir1–C17": 2.11, "C15–C17": 1.43, "C17–C19": 1.51, "C19–C22": 1.54, "Ir1–C25": 2.18, "C22–C25": 1.52, "Ir1–C27": 2.14, "C25–C27": 1.42, "C27–C29": 1.51, "C15–C32": 1.52, "C29–C32": 1.54}, "bader_charge_e": -0.46, "bader_charges_e": {"Ir1": 0.47, "C2": -0.25, "C6": -0.1, "C7": -0.15, "C9": -0.09, "C11": -0.1, "C13": -0.09, "C15": -0.07, "C17": -0.07, "C19": 0.05, "C22": 0.06, "C25": -0.09, "C27": -0.08, "C29": 0.05, "C32": 0.05, "O35": -0.85}, "work_function_eV": {"clean": 5.81, "with_it": 4.07}, "d_band_centre_of_the_bonded_atoms_when_clean_eV": -2.03, "largest_move_of_a_slab_atom_Å": 0.14, "wavenumbers_cm-1": "308i 19 39 40 57 67 73 104 157 163 172 179 239 250 263 294 317 328 370 383 395 405 424 459 478 485 490 510 549 575 616 632 672 686 742 768 789 798 812 812 824 847 861 863 880 890 892 905 934 944 954 965 981 987 988 992 1019 1061 1072 1124 1142 1158 1169 1194 1198 1202 1212 1221 1222 1244 1278 1282 1287 1316 1319 1329 1349 1351 1352 1386 1415 1424 1436 1441 1459 1468 1501 2876 2913 2914 2956 2963 2965 2966 2970 2971 2986 2993 2999 3010 3010 3013 3020 3023 3028", "structure_Å": "Ir1 0.00 0.00 4.71; C2 0.43 1.80 3.30; H3 -0.57 2.07 3.69; H4 0.57 2.66 2.47; H5 1.28 2.05 3.95; C6 0.53 0.48 2.63; C7 -0.52 -0.51 2.60; H8 -1.59 -0.28 2.60; C9 0.03 -1.78 2.06; H10 -0.32 -2.71 2.54; C11 1.53 -1.59 2.00; H12 2.14 -2.26 2.62; C13 1.79 -0.11 2.14; H14 2.72 0.18 2.64; C15 -1.14 -1.62 5.46; H16 -1.78 -2.00 4.66; C17 0.25 -1.98 5.39; H18 0.55 -2.60 4.54; C19 1.18 -2.08 6.57; H20 1.00 -3.02 7.13; H21 2.21 -2.15 6.18; C22 1.08 -0.86 7.51; H23 0.32 -1.03 8.29; H24 2.03 -0.71 8.03; C25 0.73 0.40 6.73; H26 1.56 1.11 6.62; C27 -0.58 0.90 6.57; H28 -0.69 1.98 6.41; C29 -1.83 0.21 7.08; H30 -1.94 0.38 8.17; H31 -2.69 0.70 6.60; C32 -1.86 -1.30 6.76; H33 -2.91 -1.62 6.68; H34 -1.42 -1.88 7.58; O35 0.69 3.59 1.42; Ir(s) -0.66 -2.03 0.04; Ir(s) 2.05 -2.04 0.00; Ir(s) 2.06 0.65 0.09; Ir(s) -0.77 3.45 0.08; Ir(s) 2.15 3.45 0.10"}}, "notes": ["Ir(MeCp)(cod)* is taken as it lands from the gas, with no full bond from its Ir to the slab. A form with one may be much lower, and may be the one in which it lands on another face.", "Whatever has over nine atoms other than H is in a wider cell than the rest. Each energy is taken against its own cell's clean slab."], "doubts": ["Some of these results are doubtful; see the notes after them."], "notes_on_the_results": {"doubts": ["Ir(cyclo[C(CH2)CHCHCHCH])(cod)* has a ring that lies on the slab, and holds its Ir by only one carbon, so it's well on the way to splitting."]}, "run_times": ["a search for a fragment's poses with the learned potential PET-MAD (159 atoms): 2,670 s on 16 vCPUs (Intel Xeon).", "a search for a step's saddles with the learned potential PET-MAD (160 atoms): 3,291 s on 16 vCPUs (Intel Xeon).", "rev-vdW-DF2 search for a saddle and its ends in our DFT code, with the learned potential PET-MAD choosing the steps, 2 runs (160 atoms): 3,509 to 6,177 s each on 16 vCPUs (AMD EPYC, Intel Xeon).", "rev-vdW-DF2 relaxation of a slab in our DFT code (125 atoms): 186 s on 16 vCPUs (Intel Xeon).", "a run of our DFT code that needed more memory, 2 runs (125 to 160 atoms): 231 to 331 s each on 16 vCPUs (AMD EPYC).", "rev-vdW-DF2 single point on a slab in our DFT code, with a search for lower electronic states, 2 runs (125 to 160 atoms): 492 to 959 s each on 32 vCPUs (AMD EPYC).", "r²SCAN+rVV10 single point on a slab in our DFT code, with a search for lower electronic states, 2 runs (125 to 160 atoms): 1,051 to 2,237 s each on 16 vCPUs (Intel Xeon).", "optB88-vdW single point on a slab in our DFT code, with a search for lower electronic states, 2 runs (125 to 160 atoms): 213 to 558 s each on 16 vCPUs (AMD EPYC, Intel Xeon).", "RPBE single point on a slab in our DFT code, with a search for lower electronic states, 2 runs (125 to 160 atoms): 152 to 500 s each on 16 vCPUs (AMD EPYC, Intel Xeon).", "rev-vdW-DF2 single point on a slab in our DFT code, with a search for lower electronic states (125 atoms): 294 s on 16 vCPUs (Intel Xeon).", "searches for saddles and their ends with a learned potential, and not DFT (160 atoms): 29 s on one shared H100.", "rev-vdW-DF2 force constants of an adsorbate by finite differences in our DFT code, 6 runs (160 atoms): 1,910 to 4,430 s each on 16 vCPUs (AMD EPYC, Intel Xeon)."]}